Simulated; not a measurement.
{"formula": "CdPdNpO6", "space_group": "P-31c", "property": "altermagnetism and spin splitting", "method": {"name": "r²SCAN", "program": "dft", "known_error": "Its classing of a given order agreed with a second analysis for all 137 antiferromagnets in our tests, so it is as sure as the calculated order and structure."}, "notes": ["These values belong to the calculated collinear order, which may well not be the real one, and another order would have others.", "The values leave out spin–orbit coupling.", "The remaining notes are on the crystal's structure and ground state.", "A partly filled 5f shell has several states in r²SCAN, and a calculation can end in one that is up to 0.1 eV per atom above the lowest, with another gap and another ranking of the magnetic orders.", "The moments on neptunium are the spins alone, without the orbital moment, which opposes the spin and is usually as large or larger. The real moments on neptunium, and their order, may be quite different, or they may vanish.", "r²SCAN puts the filled 5f levels of neptunium too high and the empty ones too low, so the real gap may be much wider than r²SCAN's, as it was by 1.5 to 2 eV in our tests of three dioxides.", "With spin–orbit coupling a gap in r²SCAN is usually too narrow, so it needn't be nearer the real one than the gap without.", "r²SCAN can choose the wrong magnetic order, or give one to a crystal that really has none."], "caution": "The crystal's structure or ground state is in some doubt; see the notes after the results.", "structure": {"cell": {"a": 5.291, "c": 9.763}, "sites": [["Cd", "2b", 0, 0, 0], ["Pd", "2c", "1/3", "2/3", 0.25], ["Np", "2d", "2/3", "1/3", 0.25], ["O", "12i", 0.0086, 0.3573, 0.137]], "relaxed_in": "r²SCAN", "starting_structure": "a calculated one from the Alexandria database"}, "values": {"is_altermagnet": false, "largest_spin_moment_within_a_sphere_μB": 1.04}, "ground_state": {"method": "r²SCAN", "program": "dft", "energy_above_hull_meV_per_atom": 51, "magnetic_order": "antiferromagnetic", "kind_of_order_is_decided_in_this_method": false}, "notes_on_the_results": {"notes": ["In the calculated order, spins are parallel out to 5.29 Å, and opposed in all of the Np–Np pairs at 5.76 Å and in all at 7.82 Å. The real crystal's pattern can be another.", "It isn't an altermagnet, since an inversion takes one spin's atoms to the other's, which makes the two spins' bands the same at every k-point. None of the orders that were searched is one.", "The remaining notes are on the crystal's structure and ground state.", "The magnetic order is undecided, since the lowest states are too close to rank with confidence."]}}